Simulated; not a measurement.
{"material": "amorphous Hf₅₇Mg₄₃ oxide", "nominal_atomic_percent": {"Hf": 22.18, "Mg": 16.73, "O": 61.09}, "how_its_cells_were_made": "The learned potential PET-MAD-S 1.6 cooled 6 melts of about 99 atoms (starting temperature 4100 to 4400 K) at 90 to 97 K/ps, with its pressure corrected to DFT's, to 45% of their starting temperature, and then to 300 K in a few ps. VASP, in r²SCAN+rVV10 without spin, then relaxed each glass's atoms and volume at 0 K. Springs kept the hot anions from pairing. So fast a quench leaves more disorder than a real glass has, and the composition may really crystallise or unmix.", "cell": "Number 3 of 6. One cell's values scatter about the glass's.", "atoms_in_the_cell": {"Hf": 22, "Mg": 17, "O": 61}, "structure": {"method": "A learned potential's quench, last relaxed in r²SCAN+rVV10 by our DFT code.", "cubic_cell_side_angstrom": 10.539, "positions_angstrom": {"Hf": [[1.42, 2.62, 5.54], [5.37, 1.81, 8.52], [4.5, 7.48, 2.17], [6.71, 5.37, 2.62], [7.5, 5.92, 7.62], [8.7, 8.43, 5.88], [3.9, 2.82, 3.28], [1.82, 7.51, 0.29], [7.8, 2.0, 1.32], [0.47, 2.34, 2.59], [3.35, 9.97, 6.17], [7.88, 10.35, 9.27], [1.46, 8.04, 4.13], [3.36, 5.78, 5.57], [5.19, 10.46, 0.8], [0.06, 2.22, 9.74], [9.87, 7.89, 8.93], [8.48, 2.88, 7.47], [6.25, 0.72, 5.7], [3.03, 2.5, 0.09], [9.22, 5.02, 0.28], [10.26, 5.58, 5.39]], "Mg": [[4.7, 4.63, 7.86], [8.82, 2.91, 4.45], [5.02, 7.98, 8.52], [5.91, 4.81, 10.24], [2.47, 0.01, 2.58], [1.58, 5.28, 2.23], [6.13, 3.7, 5.34], [9.52, 7.34, 2.74], [7.18, 7.68, 0.46], [1.24, 4.87, 8.3], [9.64, 0.02, 3.89], [5.53, 7.71, 5.37], [6.99, 9.56, 3.2], [10.09, 9.72, 1.15], [2.34, 7.48, 7.72], [2.33, 10.04, 9.37], [0.31, 0.09, 6.74]], "O": [[2.57, 9.7, 4.36], [9.06, 0.89, 0.08], [8.41, 6.39, 9.43], [9.16, 9.44, 7.77], [8.52, 4.62, 6.34], [2.27, 1.19, 6.55], [7.36, 3.97, 0.88], [8.81, 6.91, 4.61], [1.44, 6.77, 5.85], [0.96, 8.29, 2.16], [2.16, 3.43, 1.76], [3.96, 0.79, 9.68], [3.52, 9.22, 1.45], [0.61, 4.14, 6.61], [9.97, 3.19, 0.98], [0.53, 0.39, 2.39], [5.75, 6.12, 8.69], [5.33, 5.48, 5.93], [0.35, 5.94, 0.76], [7.22, 1.08, 7.78], [0.5, 6.23, 3.59], [3.24, 8.15, 9.47], [6.96, 7.71, 6.77], [1.81, 9.43, 7.47], [6.52, 0.75, 2.18], [0.99, 6.72, 8.98], [2.91, 4.04, 4.73], [1.54, 1.08, 10.48], [9.5, 6.88, 7.12], [4.91, 0.24, 7.19], [6.16, 9.31, 9.6], [3.9, 1.39, 1.73], [8.68, 8.79, 10.34], [8.96, 1.75, 2.92], [5.31, 9.68, 4.81], [5.21, 2.01, 4.49], [5.06, 2.92, 6.96], [7.47, 4.14, 3.86], [1.71, 3.39, 9.43], [9.95, 1.48, 8.03], [7.04, 3.88, 8.43], [4.57, 3.45, 9.67], [8.31, 6.31, 1.63], [2.99, 5.47, 7.52], [2.13, 1.82, 3.76], [3.98, 7.99, 6.65], [6.55, 1.29, 10.26], [10.32, 1.47, 5.27], [10.51, 9.14, 5.16], [7.58, 2.31, 5.74], [0.05, 3.76, 4.04], [0.65, 9.06, 10.09], [3.0, 6.35, 1.38], [3.35, 7.1, 3.97], [6.03, 8.83, 1.65], [8.84, 9.19, 2.64], [7.86, 10.09, 5.03], [5.71, 6.35, 0.93], [4.95, 4.33, 2.63], [6.0, 7.02, 3.56], [9.64, 3.95, 9.04]]}}, "density": {"method": "The volume that VASP's r²SCAN+rVV10 gave after the learned potential's quench.", "known_error": "It was 4% from the measured density (root mean square) in 45 oxide glasses and dense films.", "g_per_cm3": 7.54}, "thermal_conductivity": {"method": "Calculated by the harmonic theory of Allen and Feldman, in r²SCAN+rVV10 without spin, by our plane-wave PAW DFT code. That relaxed the cell's atoms again at its volume, to 0.003 eV/Å, and found its force constants by perturbation theory, at 500 eV and Γ. They were interpolated to 4×4×4 wavevectors, with the long-ranged forces of the Born charges. A mode's diffusivity sums its couplings to the others by the heat flux, and we gave that sum's delta function a Gaussian's standard deviation of 1.2 meV, which is four spacings of the lower half of the modes. The modes have Bose–Einstein statistics, and the structure is frozen at every temperature. Anharmonicity, the long free paths of sound waves, any electrons' heat and a film's interfaces are left out.", "known_error": "It usually reads low, and it failed its check on films. For about 55 bulk oxide glasses at room temperature, it gave a median 0.8 of the measured value, and 0.65 to 1.1 for eight in ten. About a quarter of those were measured as diffusivities, which we multiplied by our own heat capacities. For 19 oxide and nitride films the median was 0.8 too, but that range was 0.5 to 1.6, and it predicted the changes between one laboratory's films no better than assuming none. In–Zn and In–Ga–Zn oxides read 0.45 to 0.75, and no oxide of Hf or Zr could be checked. Other temperatures are nearly unchecked, and the cold values can be much lower still, as Si₃N₄'s was at 100 K.", "at_300_k_w_per_m_k": 0.879, "along_x_y_and_z_at_300_k_w_per_m_k": [0.934, 0.873, 0.829], "by_temperature_w_per_m_k": {"100 K": 0.406, "150 K": 0.583, "200 K": 0.717, "250 K": 0.812, "300 K": 0.879, "400 K": 0.96, "500 K": 1.0, "600 K": 1.03}}, "dielectric_response": {"method": "Perturbation theory in r²SCAN+rVV10 by our DFT code, on a shifted 2×2×2 mesh, with the ions' part from the harmonic modes at Γ. One soft mode can dominate that part in a cell.", "known_error": "These weren't themselves checked against measurements. In 356 oxide cells both constants were a median 2% above those of a method in VASP, whose static constant erred by about 25% against measured oxides. That one was 1.6 to 1.8 times too high for five of nine films with much La or Zr, and only 0.4 to 0.6 of the four highest measured constants, those of Nb₂O₅, SrTa₂O₆, LaLuO₃ and a bismuth borate.", "electronic_dielectric_constant": 3.87, "static_dielectric_constant": 16.9, "mean_born_charges_e": {"Hf": 4.7, "Mg": 2.14, "O": -2.29}}, "run_times": ["r²SCAN+rVV10 relaxation, perturbation theory with a field and Allen–Feldman sums in our DFT code (100 atoms): 746 s on 16 vCPUs (AMD EPYC)."]}